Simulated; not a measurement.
{"formula": "YPSe3S", "space_group": "P-1", "property": "point defect", "of": {"defect": "Y vacancy"}, "method": {"name": "r²SCAN+rVV10 supercell at one k-point, searched from several starting structures in PBEsol, corrected for its size, and set against HSE06's band edges", "program": "VASP 6.6.1, with our DFT code for the band edges and the permittivity, and pydefect 0.10.1 for the correction"}, "notes": ["Charges from +3 to −3 were calculated, in a supercell of 48 atoms whose images lie 11.0 Å apart. There, at one mean-value k-point, away from Γ, VASP relaxed 62 defect structures with PBEsol, and then, with r²SCAN+rVV10, the best at each charge that the defect held. A relaxation stops, often at its first step in the second functional, once it is predicted to gain under 4 meV more in the first or 8 meV in the second, and that gain is counted. One that runs out of steps may have up to 50 meV left. The size correction (after Kumagai and Oba) uses a static permittivity of 5.5 to 10.8 by axis.", "The remaining notes are on the crystal's structure and ground state.", "The gap in r²SCAN+rVV10 is typically 20 to 30% too narrow, by our tests."], "caution": "Some of these results are doubtful; see the notes after them.", "values": {"stable_charges": null, "transition_levels": null, "formation_energy_with_fermi_level_at_valence_band_top_eV": null, "formation_energy_with_fermi_level_in_mid_gap_eV": null}, "structure": {"cell": {"a": 6.664, "b": 6.819, "c": 7.162, "alpha": 84.92, "beta": 88.39, "gamma": 80.21}, "sites": [["Y", "2i", 0.2122, 0.1963, 0.0662], ["P", "2i", 0.3076, 0.7704, 0.7986], ["Se", "2i", 0.0753, 0.0421, 0.7341], ["Se", "2i", 0.1225, 0.533, 0.7679], ["Se", "2i", 0.4276, 0.2614, 0.3846], ["S", "2i", 0.3949, 0.7772, 0.0727]], "relaxed_in": "r²SCAN+rVV10", "starting_structure": "a calculated one from the Open Quantum Materials Database"}, "ground_state": {"method": "r²SCAN+rVV10", "program": "our DFT code", "energy_above_hull_meV_per_atom": 15, "magnetic_order": "none"}, "notes_on_the_results": {"notes": ["The band edges are HSE06's, by our DFT code, 2.1 eV apart. Aligned by the mean electrostatic potential, HSE06's valence-band top lies 0.30 eV below r²SCAN+rVV10's, and its conduction-band bottom 0.27 eV above r²SCAN+rVV10's, whose gap is 1.58 eV with the supercell's settings. Unless it is said below, a deep level stays put while those edges move, so its depth changes by that edge's shift.", "The defect's levels aren't settled, since at a charge of +3 the whole cell rearranged. Started from the same rearrangement, the perfect supercell gains nothing that matters in PBEsol, so the rearrangement is the defect's own, and reaches too far for this cell.", "The study goes on without counting those runs of the defect, so none of the numbers below is settled. As the Fermi level rises through the gap, the defect's charge goes from +1 to −1, then −2, then −3. (+1/−1) isn't settled: at a charge of 0, no state was found that holds its hole, but with a calculated band mass of 1.4 free-electron masses that would be bound too tightly for a hydrogen-like model. Whatever that state's energy, the charges +1 and −1 cross 0.75 eV above the valence-band top and 1.39 eV below the conduction-band bottom, so the acceptor level is at least that deep. The charge of +1 may not be stable at all, since the state at a charge of 0 may lie lower. (−1/−2) isn't settled: it comes out 1.64 eV above the valence-band top and 0.51 eV below the conduction-band bottom, but would move towards the trapped hole's level by as much as that one is too deep. The crossing (−1/−3) doesn't depend on that, and lies 1.76 eV above the valence-band top. (−2/−3) lies 1.88 eV above the valence-band top and 0.27 eV below the conduction-band bottom: its hole traps itself on a single Se (one with 1 P neighbour). That comes from the closed shell's own orbital, counted from the band edge, which avoids the self-interaction that spreads such a carrier. This level moves with that edge, so HSE06's shift is no part of its depth.", "At a charge of −3, its 2 nearest S (at first 2.80 to 2.91 Å away) move about 0.3 Å outwards, its 5 nearest Se (at first 2.83 to 2.99 Å away) move by up to 0.4 Å outwards and 0.2 Å inwards, and its nearest P (at first 3.42 Å away) moves about 0.05 Å inwards. At a charge of −1, one Se atom nearby moves 2.5 Å, into the empty site, and then has 2 Se at 2.38 to 2.42 Å. At a charge of +1, one Se atom nearby moves 3.4 Å, into the empty site, and then has 4 Se at 2.50 to 2.77 Å and 2 S at 2.64 to 2.86 Å. At a charge of −2 the defect has the trapped hole. 61% of its orbital is on one Se, with 13% on another Se nearby. The first Se's bond to P, of 2.09 Å, lengthens by 0.10 Å.", "Formation energy, not settled: 1.62 eV with the Fermi level in mid-gap (1.18 eV at the valence-band top and −0.23 eV at the conduction-band bottom), under the conditions of growth that favour the defect most, with a chemical potential, counted from the element at 0 K, of −5.77 eV for Y, in equilibrium with elemental Se, solid YPSe₄ (structure by analogy) and solid P₂Se₇ (structure by analogy). Under the conditions that favour it least, it costs 0.50 eV more. Where the energy is below zero, the defect would form until it had moved the Fermi level. These energies put the crystal 15 meV per atom above its competing phases of other formulas, which is within the functional's error, so it is taken as level with them, which narrows the chemical potentials' range or fixes them.", "At a charge of −2 the defect can capture an electron from the conduction-band bottom, which frees 0.27 eV. Its luminescence isn't settled, since its levels aren't, so these numbers are only for information. The atoms then move, by 5.1 amu^½ Å in mass-weighted distance, and give 0.42 eV to phonons, which is more than that, so it gives off no light. Of that relaxation, 0.10 eV is the correction for the cell's size, mostly for the ions' polarisation beyond it. The motion and its forces are only those within the cell. By the forces that set off that motion, the phonons' mean energy is 40 meV, and so the Huang–Rhys factor is 10. The two states' parabolas cross 0.01 eV up, which is the classical barrier to capture without light. Any error in HSE06's gap passes into these energies.", "At a charge of +3, +2, +1 and −1 at least one starting structure didn't settle, or rearranged the whole cell, and is left out. At a charge of −1 or above, the vacancy's holes can bond the anions around it in many ways. So further starting structures brought those anions together, or moved one towards the empty site. The most promising new structures, if any, were also relaxed in r²SCAN+rVV10, and count where it finds them clearly lower. A still lower one isn't ruled out.", "These further numbers aren't settled. A state at a charge of +3 isn't counted, since the whole cell rearranged. A state at a charge of 0 isn't counted, since this method can't put a further, loosely held hole on the same footing as the trapped first one. If they are counted, then by r²SCAN+rVV10's own states, at +3, +2, +1, 0, −1, −2 and −3, without the trapped one, (+3/+1) lies 0.15 eV above the valence-band top, (+1/0) lies 0.75 eV above the valence-band top and (0/−1) lies 0.76 eV above the valence-band top.", "At a charge of +1 it has in effect become Se on Y's site beside a vacancy of Se. No barrier to that change was calculated, so a plain vacancy may persist, with other levels. Only the nearest neighbours are listed, so longer bonds may be left out.", "The remaining notes are on the crystal's structure and ground state.", "Another structure of this formula, one from OQMD in space group P-1 too but with its atoms arranged differently, lies 13 meV per atom below the crystal."], "on_the_method": {"known_error": "This sort of defect wasn't checked systematically, but donors' levels deeper than 0.1 eV were 0.4 eV from measured ones on average, and anion vacancies' 0.6 eV; formation energies were 0.5 eV off for Schottky and Frenkel pairs, nearly all in halides, and a like calculation of neutral oxygen vacancies was 0.8 eV off."}}, "run_times": {"this_property": ["Our DFT code, r²SCAN single point (12 atoms, 36 k-points): 11 s on 4 vCPUs (AMD EPYC).", "Our DFT code, r²SCAN single point (12 atoms, 140 k-points): 12 s on 16 vCPUs (AMD EPYC).", "Our DFT code, r²SCAN single point with band energies, 2 runs (12 atoms, 36 k-points): 9 s (bands at 66 k-points) and 17 s (bands at 126 k-points) on 16 vCPUs (AMD EPYC).", "Our DFT code, r²SCAN single point with band energies, 3 runs (12 atoms): from 16 s (60 k-points, bands at 4 k-points) to 18 s (36 k-points, bands at 15 k-points) on 4 vCPUs (AMD EPYC), summing to 51 s.", "Our DFT code, HSE06 single point with band energies (12 atoms, 36 k-points, bands at 5 k-points): 3.5 min on 16 vCPUs (AMD EPYC).", "Our DFT code, r²SCAN DFPT Γ-point phonons, permittivity and Born charges with their ground state (12 atoms, 48 k-points, further k-points of its own for the field's response): 71 s on 16 vCPUs (Intel Xeon).", "pydefect, finite-size charge corrections, 84 runs: 2 to 7 s each on 4 vCPUs, summing to 4.4 min.", "Its runs, timed or not, include those on the perfect crystal, and any on an element, but not those behind its hull of competing phases."]}}